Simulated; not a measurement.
{"material": "amorphous Ge₁₆As₉P₇Se₆₈", "nominal_atomic_percent": {"As": 9.0, "Ge": 16.0, "P": 7.0, "Se": 68.0}, "how_its_cells_were_made": "A learned potential (a NEP) cooled 6 melts of about 100 atoms (starting temperature 1200 K) at 0.7 K/ps, under 0.3 GPa, and another, PET-MAD, annealed them. VASP, in r²SCAN+rVV10 without spin, then relaxed each glass's atoms and volume at 0 K. The melts were cooled under a load, which was chosen to bring six trial glasses near their measured densities. So fast a quench leaves more disorder than a real glass has, and the composition may really crystallise or unmix.", "cell": "Number 4 of 6. One cell's values scatter about the glass's.", "atoms_in_the_cell": {"As": 9, "Ge": 16, "P": 7, "Se": 68}, "structure": {"method": "A learned potential's quench, last relaxed in r²SCAN+rVV10 by our DFT code.", "cubic_cell_side_angstrom": 14.436, "positions_angstrom": {"As": [[8.65, 2.22, 6.96], [1.73, 5.41, 3.93], [3.26, 2.07, 11.19], [1.81, 9.55, 0.04], [1.62, 9.95, 8.67], [7.86, 7.26, 7.25], [4.13, 8.96, 4.23], [0.56, 8.42, 11.51], [11.84, 3.55, 14.42]], "Ge": [[0.1, 5.24, 9.55], [2.69, 4.27, 8.38], [4.94, 3.91, 2.91], [10.66, 7.12, 4.97], [4.84, 5.78, 6.04], [10.04, 0.15, 9.77], [9.63, 6.84, 12.51], [12.5, 9.99, 4.84], [4.86, 14.06, 13.1], [7.33, 2.26, 2.07], [9.07, 9.24, 9.94], [6.03, 10.96, 5.82], [2.49, 13.32, 0.46], [11.35, 11.63, 11.38], [5.69, 14.22, 6.96], [13.16, 13.44, 5.08]], "P": [[0.59, 1.81, 13.71], [11.54, 3.43, 8.62], [7.75, 11.99, 11.74], [13.03, 4.89, 5.68], [2.78, 0.16, 7.78], [9.97, 0.97, 1.38], [1.32, 13.02, 7.24]], "Se": [[13.44, 11.78, 0.18], [3.74, 0.33, 5.69], [0.81, 0.42, 1.15], [11.09, 9.27, 11.19], [0.78, 2.99, 9.04], [8.28, 4.82, 13.03], [0.67, 6.0, 11.71], [2.72, 9.21, 10.68], [7.73, 7.18, 1.17], [13.89, 9.52, 0.55], [11.35, 0.99, 14.14], [13.5, 12.14, 12.29], [0.19, 3.67, 4.62], [2.7, 11.2, 1.59], [6.3, 12.17, 13.46], [8.83, 6.95, 9.49], [8.78, 10.6, 8.0], [12.39, 1.91, 9.87], [9.66, 12.37, 12.92], [7.9, 0.22, 0.95], [3.72, 11.11, 5.3], [9.21, 5.66, 6.02], [1.54, 6.35, 8.04], [6.09, 2.14, 4.06], [6.62, 1.6, 8.15], [14.16, 3.41, 0.67], [6.41, 10.18, 8.04], [5.75, 7.25, 14.43], [12.1, 8.31, 6.46], [4.21, 4.1, 10.23], [3.63, 3.75, 6.25], [11.86, 6.17, 13.46], [11.98, 5.56, 3.75], [11.92, 2.96, 6.38], [2.5, 3.0, 13.32], [9.61, 3.01, 2.3], [11.67, 9.37, 2.7], [5.65, 5.98, 3.82], [7.29, 9.8, 11.42], [6.53, 9.39, 4.11], [6.39, 5.97, 12.4], [9.6, 8.76, 3.65], [10.48, 13.95, 2.99], [7.24, 13.0, 5.65], [9.97, 0.29, 7.26], [11.44, 12.56, 9.27], [2.64, 3.68, 2.49], [14.09, 0.12, 6.94], [7.51, 13.34, 10.12], [13.98, 8.88, 9.36], [2.69, 13.24, 12.52], [0.99, 12.22, 9.33], [9.23, 8.49, 14.37], [9.31, 3.51, 8.97], [5.54, 1.43, 11.78], [6.36, 5.47, 7.81], [0.4, 10.31, 4.9], [11.39, 11.96, 5.63], [4.51, 0.07, 0.97], [12.37, 0.78, 3.7], [3.84, 7.9, 6.4], [6.02, 3.74, 0.81], [4.37, 13.15, 8.64], [2.22, 7.35, 0.96], [0.36, 6.67, 2.3], [12.17, 5.56, 9.09], [11.99, 4.17, 12.14], [0.28, 12.33, 3.68]]}}, "density": {"method": "The volume that VASP's r²SCAN+rVV10 gave after the learned potential's quench.", "known_error": "It was about 4% under the measured density in 32 chalcogenide glasses and films.", "g_per_cm3": 4.1}, "thermal_conductivity": {"method": "Calculated by the harmonic theory of Allen and Feldman, in r²SCAN+rVV10 without spin, by our plane-wave PAW DFT code. That relaxed the cell's atoms again at its volume, to 0.003 eV/Å, and found its force constants by perturbation theory, at 300 eV and Γ. They were interpolated to 4×4×4 wavevectors, with the long-ranged forces of the Born charges. A mode's diffusivity sums its couplings to the others by the heat flux, and we gave that sum's delta function a Gaussian's standard deviation of 0.4 meV, which is four spacings of the lower half of the modes. The modes have Bose–Einstein statistics, and the structure is frozen at every temperature. Anharmonicity, the long free paths of sound waves, any electrons' heat and a film's interfaces are left out.", "known_error": "It usually reads low, and it failed its check on changes. For about 35 chalcogenide glasses and films at room temperature, it gave a median of about 0.75 of the measured value, and 0.6 to 1.15 for eight in ten. Most bulk selenides read about 0.7, as did Ge₂Sb₂Te₅, the best-measured film, while one laboratory's films and two Te-rich glasses mostly read high. It followed the changes among bulk Ge–Ga–Se glasses, but among like tellurides it did worse than assuming none. Other temperatures are unchecked, and many such glasses soften or crystallise below 600 K.", "at_300_k_w_per_m_k": 0.145, "along_x_y_and_z_at_300_k_w_per_m_k": [0.168, 0.153, 0.114], "by_temperature_w_per_m_k": {"100 K": 0.132, "150 K": 0.139, "200 K": 0.142, "250 K": 0.144, "300 K": 0.145, "400 K": 0.146, "500 K": 0.146, "600 K": 0.147}}, "dielectric_response": {"method": "Perturbation theory in r²SCAN+rVV10 by our DFT code, on one shifted k-point, with the ions' part from the harmonic modes at Γ. One soft mode can dominate that part in a cell.", "known_error": "These weren't checked against measurements, and defect levels in a quenched cell's gap can inflate them. In 99 chalcogenide cells the electronic constant was a median 6% above that of a method in VASP, and the static one 9%.", "electronic_dielectric_constant": 6.98, "static_dielectric_constant": 10.0, "mean_born_charges_e": {"As": 1.7, "Ge": 2.38, "P": 1.54, "Se": -0.94}}, "run_times": ["r²SCAN+rVV10 relaxation, perturbation theory with a field and Allen–Feldman sums in our DFT code (100 atoms): 1,004 s on 16 vCPUs (AMD EPYC)."]}